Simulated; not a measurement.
{"formula": "La4SnCSb", "space_group": "Cmcm", "property": "Mössbauer parameters", "of": {"nucleus": "121Sb"}, "method": {"name": "r²SCAN", "program": "dft", "known_error": "In our tests its isomer shifts missed 16 measured ones by 0.5 mm/s on average, and its quadrupole couplings missed 83 measured ones of various elements, three of them Sb's, by 10% in the median."}, "notes": ["The parameters are for atoms at rest. Velocities are for the γ ray of 37.13 keV. The coupling is eQVzz, for the ground level's tabulated quadrupole moment Q of −543 mb (Stone, IAEA, INDC(NDS)-0833, 2021).", "The hyperfine field rests on the calculated magnetic order, leaves out its orbital and dipolar parts, and isn't given as a value. At Sb in Pd₂MnSb it was 15% too large (Phys. Rev. C 13, OSTI 7362589).", "The isomer shift is against InSb, from the density at the nucleus by a straight line that is fitted to the measured shifts of 16 sites. In our tests that line put InSb itself at +0.47 mm/s, and not at zero. How well it ranks similar crystals hasn't been tested.", "Spin–orbit coupling is left out, which can move the gradients at and beside Sn and Sb. In our tests it moved some heavy elements' by next to nothing, and Bi's in Bi₂Se₃ by over half.", "The gradients are those of the magnetic state, whose order, uneven filling of the orbitals or slight distortion can give a site a gradient or an asymmetry that the structure's symmetry forbids."], "caution": "The crystal's structure or ground state is in some doubt; see the notes after the results.", "structure": {"cell": {"a": 7.157, "b": 17.133, "c": 7.15}, "sites": [["La", "4c", 0, 0.0788, 0.25], ["La", "4c", 0, 0.413, 0.25], ["La", "8d", 0.25, 0.25, 0], ["Sn", "4c", 0, 0.8896, 0.25], ["C", "4c", 0, 0.2719, 0.25], ["Sb", "4c", 0, 0.612, 0.25]], "relaxed_in": "r²SCAN", "starting_structure": "a calculated one from the Alexandria database"}, "values": {"sites": {"Sb": {"isomer_shift_mm_per_s": 1.32, "quadrupole_coupling_mm_per_s": 2.91, "Vzz_1e21_V_per_m2": -6.64, "asymmetry": 0.71, "Vzz_axis": "along b (towards a neighbouring La)", "contact_hyperfine_field_T": null}}}, "ground_state": {"method": "r²SCAN", "program": "dft", "energy_above_hull_meV_per_atom": 54, "magnetic_order": "ferromagnetic"}, "notes_on_the_results": {"notes": ["At Sb the calculation gives a contact hyperfine field of −0.7 T, counted as positive along the crystal's net spin moment.", "By Löwdin's projections, Sb's valence shell holds 1.57 s and 3.95 p electrons, of which the p orbital along the axis of Vzz holds 1.34 electrons, and the two across it 1.31 each on average. These counts move charge from anions to cations, so they compare only between sites with like neighbours, and to about 0.03 electron. In our tests an imbalance of under 0.2 electron followed the gradient poorly. In a few test crystals an s electron was worth about −19 mm/s of shift, and a p electron +1.", "The remaining notes are on the crystal's structure and ground state.", "DFT often gives a metal weak moments that the real one lacks, so this one's may not be real."]}, "run_times": {"this_property": ["r²SCAN single point with electric field gradients, 2 runs (14 atoms, spin-polarised): 82 s (200 k-points) and 3.9 min (480 k-points) on 16 vCPUs (Intel Xeon).", "r²SCAN single point (14 atoms, 200 k-points, spin-polarised): 88 s on 16 vCPUs (Intel Xeon).", "Together these used 1.8 vCPU-hours."]}}